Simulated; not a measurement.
{"formula": "Ir4Sn3Si", "space_group": "Pm", "property": "Mössbauer parameters", "of": {"nucleus": "119Sn"}, "method": {"name": "r²SCAN", "program": "dft", "known_error": "In our tests its isomer shifts missed 27 measured ones by 0.12 mm/s on average, and its splittings were typically a quarter off, and too large for tin(II)."}, "notes": ["The parameters are for atoms at rest. Velocities are for the γ ray of 23.87 keV. The splitting has the sign of eQVzz, for the excited level's tabulated quadrupole moment Q of −132 mb (Stone, IAEA, INDC(NDS)-0833, 2021). A site's number counts its element's sites in the structure's order.", "The isomer shift is against CaSnO₃ or SnO₂, from the density at the nucleus by a straight line that is fitted to the measured shifts of 27 sites. How well it ranks similar crystals hasn't been tested.", "Spin–orbit coupling is left out, which can move the gradients at and beside Ir and Sn. In our tests it moved some heavy elements' by next to nothing, and Bi's in Bi₂Se₃ by over half.", "Where the asymmetry is near 1, the signs and Vzz's axis say little."], "structure": {"cell": {"a": 5.702, "b": 3.857, "c": 6.585, "beta": 90.39}, "sites": [["Ir", "1a", 0, 0, 0], ["Ir", "1a", 0.4715, 0, 0.9626], ["Ir", "1b", 0.0018, 0.5, 0.5004], ["Ir", "1b", 0.4722, 0.5, 0.5588], ["Sn", "1a", 0.2716, 0, 0.3323], ["Sn", "1a", 0.7651, 0, 0.6591], ["Sn", "1b", 0.7117, 0.5, 0.1709], ["Si", "1b", 0.2038, 0.5, 0.8454]], "relaxed_in": "r²SCAN", "starting_structure": "a calculated one from the Open Quantum Materials Database"}, "values": {"sites": {"Sn1": {"isomer_shift_mm_per_s": 1.53, "quadrupole_splitting_mm_per_s": 0.65, "Vzz_1e21_V_per_m2": -7.03, "asymmetry": 0.87, "Vzz_axis": "at 27° to its shortest bond (to Ir)"}, "Sn2": {"isomer_shift_mm_per_s": 1.51, "quadrupole_splitting_mm_per_s": -0.68, "Vzz_1e21_V_per_m2": 8.12, "asymmetry": 0.16, "Vzz_axis": "towards a neighbouring Ir"}, "Sn3": {"isomer_shift_mm_per_s": 1.65, "quadrupole_splitting_mm_per_s": -0.76, "Vzz_1e21_V_per_m2": 8.46, "asymmetry": 0.69, "Vzz_axis": "at 83° to its shortest bond (to Ir)"}}, "mean_isomer_shift_mm_per_s": 1.56}, "ground_state": {"method": "r²SCAN", "program": "dft", "energy_above_hull_meV_per_atom": 92, "magnetic_order": "none"}, "notes_on_the_results": {"notes": ["By Löwdin's projections, Sn1's valence shell holds 1.39 s and 2.56 p electrons, of which the p orbital along the axis of Vzz holds 0.89 electrons, and the two across it 0.84 each on average; Sn2's valence shell holds 1.37 s and 2.60 p electrons, of which the p orbital along the axis of Vzz holds 0.82 electrons, and the two across it 0.89 each on average; Sn3's valence shell holds 1.44 s and 2.57 p electrons, of which the p orbital along the axis of Vzz holds 0.82 electrons, and the two across it 0.88 each on average. These counts move charge from anions to cations, so they compare only between sites with like neighbours, and to about 0.03 electron. In our tests an imbalance of under 0.2 electron followed the gradient poorly. In a few test crystals an s electron was worth about +3.6 mm/s of shift, and a p electron −0.4."]}, "run_times": {"this_property": ["r²SCAN single point with electric field gradients, 2 runs (8 atoms): 24 s (1,232 k-points) and 85 s (2,700 k-points) on 16 vCPUs.", "r²SCAN single point (8 atoms, 588 k-points): 19 s on 16 vCPUs (AMD EPYC).", "Together these used 34 vCPU-minutes."]}}